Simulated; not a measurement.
{"formula": "BiNi2FeO6", "space_group": "R3", "property": "electric field gradients and quadrupole couplings", "method": {"name": "r²SCAN+U (U = 2.4 eV on Ni and 2.5 eV on Fe)", "program": "our DFT code", "known_error": "In our tests on 74 crystals, none a known magnet or with a U, 83 quadrupole couplings lay typically 10% from the measured ones, but small ones can be far off, and in four salts with nearly degenerate d orbitals Fe's Mössbauer splittings were mostly 1.6 to 3 times too large."}, "notes": ["The gradients are for atoms at rest. Vzz is the tensor's principal value of largest size. A coupling is the size of eQVzz/h, for the isotope's tabulated quadrupole moment Q (Stone, IAEA, INDC(NDS)-0833, 2021, and for Bi arXiv:2503.19488). A site's number counts its element's sites in the structure's order. The gradients are calculated with harder PAW data than usual, which can change the gradients at elements other than Bi by about a tenth.", "Spin–orbit coupling is left out, which can move the gradients at and beside Bi. In our tests it moved some heavy elements' by next to nothing, and Bi's in Bi₂Se₃ by over half.", "The gradients are those of the magnetic state, whose order, uneven filling of the orbitals or slight distortion can give a site a gradient or an asymmetry that the structure's symmetry forbids. Where it makes a site's atoms differ, the largest is given. An NQR line leaves out the hyperfine field of that order, which would split it.", "The remaining notes are on the crystal's structure and ground state.", "A non-collinear magnetic order, of which none was calculated, may be lower.", "In our tests on oxides, the gap in r²SCAN with a U missed measured ones by 0.5 eV on average, and was about as often too wide as too narrow.", "r²SCAN+U can choose the wrong magnetic order, or give one to a crystal that really has none."], "caution": "Some of these results are doubtful; see the notes after them.", "values": {"sites": {"Bi": {"Vzz_1e21_V_per_m2": 9.24, "asymmetry": 0.0, "Vzz_axis": "along c", "isotope": "209Bi", "quadrupole_coupling_size_MHz": 94.3, "highest_NQR_line_MHz": 15.7}, "Ni1": {"Vzz_1e21_V_per_m2": -0.15, "asymmetry": 0.0, "isotope": "61Ni", "quadrupole_coupling_size_MHz": 0.588, "highest_NQR_line_MHz": 0.294}, "Ni2": {"Vzz_1e21_V_per_m2": -0.174, "asymmetry": 0.0, "isotope": "61Ni", "quadrupole_coupling_size_MHz": 0.682, "highest_NQR_line_MHz": 0.341}, "Fe": {"Vzz_1e21_V_per_m2": 2.44, "asymmetry": 0.0}, "O1": {"Vzz_1e21_V_per_m2": 5.86, "asymmetry": 0.8, "isotope": "17O", "quadrupole_coupling_size_MHz": 3.63, "highest_NQR_line_MHz": 0.991}, "O2": {"Vzz_1e21_V_per_m2": 9.61, "asymmetry": 0.46, "isotope": "17O", "quadrupole_coupling_size_MHz": 5.95, "highest_NQR_line_MHz": 1.72}}}, "structure": {"cell": {"a": 5.206, "c": 14.03}, "sites": [["Bi", "3a", 0, 0, 0], ["Ni", "3a", 0, 0, 0.2051], ["Ni", "3a", 0, 0, 0.7048], ["Fe", "3a", 0, 0, 0.4975], ["O", "9b", 0.0031, 0.693, 0.1052], ["O", "9b", 0.043, 0.367, 0.2698]], "relaxed_in": "r²SCAN+U (U = 2.4 eV on Ni and 2.5 eV on Fe)", "starting_structure": "a calculated one from the Alexandria database"}, "ground_state": {"method": "r²SCAN+U", "program": "our DFT code", "energy_above_hull_meV_per_atom": 26, "magnetic_order": "ferrimagnetic"}, "notes_on_the_results": {"notes": ["By Löwdin's projections, Bi's p orbital along the axis of Vzz holds 0.57 electrons, and the two across it 0.57 each on average. These counts move charge from anions to cations, so they compare only between sites with like neighbours, and to about 0.03 electron. In our tests an imbalance of under 0.2 electron followed the gradient poorly.", "The gradient at Ni1 and Ni2 is less sure than the known error says. In our repeats of gradients over 0.3 × 10²¹ V/m² that passed our other checks, our DFT code's and VASP's sizes differed by over a quarter at 17 of 48 sites of Ni and 12 of 44 of Ir, against 4% of all others."]}, "run_times": {"this_property": ["Our DFT code, r²SCAN+U single point with electric field gradients (10 atoms, 392 k-points, spin-polarised, 800 eV cutoff): 35 s on 16 vCPUs (AMD EPYC).", "Our DFT code, r²SCAN+U single point (10 atoms, 392 k-points, spin-polarised): 20 s on 16 vCPUs (AMD EPYC).", "Together these used 15 vCPU-minutes."]}}